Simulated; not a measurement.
{"title": "CH₃F breaking its C–F bond, on bare Pd(111)", "sort": "an etchant's dissociation", "process": "chemical etching, by neutral molecules or atoms in a vacuum, with no ions, light or solvent", "equation": "the surface + CH₃F(g) → CH₃ (on 1 Pd) + F (on 3 Pd)", "notation": "A star marks an atom that is bound to the rest of the solid, a dot a dangling bond, and (g) one molecule or atom in the gas.", "surface": "bare Pd(111).", "molecules": ["CH₃F, fluoromethane"], "series": [{"series": "A molecule breaks one of its bonds on a bare surface (the surface: bare Pd(111))", "what_changes": "the etchant", "here": "CH₃F"}, {"series": "A molecule breaks one of its bonds on a bare surface (the etchant: CH₃F)", "what_changes": "the surface and its site", "here": "bare Pd(111)"}], "method": {"slab": "The slab was cut from the bulk crystal, with 4 atomic layers. The lowest 2 are held at the bulk's places. For this record DFT relaxed all but the 32 held atoms of the slab's 64 (Pd₆₄), in a periodic cell of 11.00 by 11.00 Å at 120° (1.05 nm²) that is 22.5 Å high.", "dft": "Plane-wave PAW DFT, with a cutoff of 570 eV (around which the plane waves fade out), a 3×3 mesh of k-points shifted from Γ by 0.5 and 0.5 of a step, Gaussian smearing of 0.2 eV and a dipole correction. Each gas is one molecule in a box, at the same cutoff. Structures were converged on r²SCAN+rVV10's own forces, to 0.03 eV/Å unless a doubt says otherwise, by our optimiser, in which a learned potential only chooses the next point. Each energy is then a single point with a search for lower electronic states, magnetic ones included. That search keeps the metal's magnetic order.", "search": "Paths were searched with the potential PET-MAD (PET-MAD-S 1.6, learned from r²SCAN without spin), with D3(BJ) added. From 2 choices of reacting atoms it relaxed 101 poses with the bonds half made, tried to climb from 12 of them to saddles, and drove the bonds from 10 other starts, and found 21 paths, repeats included. The choices were of these sorts: with only F drawn to Pd; with F drawn to Pd and C to Pd. 6 of the lowest paths were then tried in DFT. The record gives one that runs downhill from the gas if there is one, and otherwise the lowest, preferring those without side reactions. Each saddle has a negative curvature in DFT, and was followed down on both sides. A lower path, or another reaction altogether, may exist. Any barrier between the gas and the path's start wasn't searched for in DFT. Beside those counts, a second search from 28 new starts, with another learned potential, offered DFT two further paths. The lowest product was sought from poses of the whole gas, and then by 418 relaxations in another learned potential, with the fragments set down at random sites or as in like cases' products. DFT relaxed 4 of the forms that those searches gave. The times that are listed leave out those searches' runs on the potentials.", "zero_point_terms": "They are harmonic, from the vibrations of 7 atoms at and around the reacting bonds, with all the others held."}, "known_errors": ["This sort of step hasn't been checked against measurements. Where 17 saddles from the same search were set against experiments, mostly for small molecules on silicon and metals, r²SCAN+rVV10's energy from the gas was off by 0.38 eV on average (70% of their mean size), and too low in 16. In a related check of 14 measured bonds of H, O, Cl and I atoms to metals, r²SCAN+rVV10 overbound by a mean 12% (28% in the four with a halogen), where RPBE erred by 5%.", "In a random 44 steps with a whole barrier, a harder search from another seed moved that by a mean 0.04 eV (3%), and lowered no highest saddle by over 0.05 eV, but in two it found only a barrier 0.3 or 0.5 eV (5 or 48%) higher. Of eight with a partial or stray path, it lowered one by 1.05 eV (75% of those barriers' mean). Of 11 with no barrier, it gave a saddle in one. ", "Energies are electronic ones, extrapolated to no smearing, with no zero-point, thermal or entropy terms and no spin–orbit coupling. They hold for this slab and coverage, and the slab's size wasn't varied for this case."], "doubts": ["Some of these results are doubtful; see the notes after them."], "reacting_bonds": {"mechanism_searched": "One C–F bond parts. The halves were drawn towards open atoms of the surface, but are free to end anywhere, or to part further.", "site_and_mechanism": "with F drawn to Pd and C to Pd", "bonds_to_break": ["F69–C65"], "pairs_that_the_search_drew_together": ["Pd49–F69", "Pd50–C65"]}, "outcome": "One saddle was found on the path. The lowest product found with no other bond of the gas parted is another form of CH₃ (on 1 Pd) + F (on 3 Pd).", "values": [{"quantity": "barrier", "definition": "The energy of the saddle less that of the path's start.", "eV": {"r²SCAN+rVV10": 1.6, "rev-vdW-DF2": 1.61, "RPBE": 1.89}, "agreement": "The slab's 2 methods with dispersion span 0.01 eV, or 1% of r²SCAN+rVV10's value.", "zero_point_term_to_add_eV": {"r²SCAN+rVV10": -0.12}}, {"quantity": "saddle's energy from the gas", "definition": "The energy of the saddle less that of the reactants apart. It's negative where the saddle lies below the gas's level.", "eV": {"r²SCAN+rVV10": 1.25, "rev-vdW-DF2": 1.4, "RPBE": 2.12}, "zero_point_term_to_add_eV": {"r²SCAN+rVV10": -0.11}}, {"quantity": "reverse barrier", "definition": "The energy of the saddle less that of the path's end.", "eV": {"r²SCAN+rVV10": 1.57, "rev-vdW-DF2": 1.38, "RPBE": 1.41}, "agreement": "The slab's 2 methods with dispersion span 0.19 eV, or 12% of r²SCAN+rVV10's value.", "zero_point_term_to_add_eV": {"r²SCAN+rVV10": -0.02}}, {"quantity": "largest rise", "definition": "Each method's own largest rise from one state to a later one, between the reactants and the products, among the states that it calculated. In r²SCAN+rVV10 it's from the path's start to the saddle.", "eV": {"r²SCAN+rVV10": 1.6, "rev-vdW-DF2": 1.61, "RPBE": 2.12}, "agreement": "The slab's 2 methods with dispersion span 0.01 eV, or 1% of r²SCAN+rVV10's value.", "zero_point_term_to_add_eV": {"r²SCAN+rVV10": -0.12}}, {"quantity": "adsorption energy", "definition": "The energy of the path's start less that of the reactants apart. It's negative where the gas binds, before it reacts. Only places near the reacting sites were searched.", "eV": {"r²SCAN+rVV10": -0.35, "rev-vdW-DF2": -0.21, "RPBE": 0.22}, "zero_point_term_to_add_eV": {"r²SCAN+rVV10": 0.02}}, {"quantity": "reaction energy", "definition": "The energy of the path's end less that of the reactants apart. It's negative where the step releases energy. The product is the minimum in which this path ends, and may not be the lowest.", "eV": {"r²SCAN+rVV10": -0.32, "rev-vdW-DF2": 0.02, "RPBE": 0.71}, "zero_point_term_to_add_eV": {"r²SCAN+rVV10": -0.09}}, {"quantity": "reaction energy to the lowest product found", "definition": "The energy of the same bond's splitting, to the lowest product of a separate search over sites and conformers, which a learned potential proposed and DFT relaxed. No path to that product was calculated. This case's series take this value. In it C65 is bonded to H66, H67, H68 and Pd53; F69 is bonded to Pd49, Pd64 and Pd61.", "eV": {"r²SCAN+rVV10": -0.48, "rev-vdW-DF2": -0.13, "RPBE": 0.58}}], "rate_constants": {"about": "log₁₀ of rates in s⁻¹ over one saddle at one site, by harmonic transition-state theory. Each takes its method's energies, and r²SCAN+rVV10's quantum vibrations of the atoms that the zero-point terms cover, with those under 50 cm⁻¹ raised to that. The spread is that of the methods with dispersion. It isn't the whole error, since tunnelling, other paths, anharmonic motion and the other atoms' entropy are left out. None is given where a barrier is too low for the theory, or from a molecule that the method binds by under 3kT. They haven't been checked against measurements, and aren't rates of growth or etching.", "tables": [{"of": "From the gas over the saddle. It's for a free site and an ideal gas at 1 Torr, and holds while adsorbed molecules mostly desorb again. None is given where they would mostly fill the site.", "rates": [{"celsius": 25, "log10_per_second": {"r²SCAN+rVV10": -16.9, "rev-vdW-DF2": -19.4, "RPBE": -31.5}, "spread_in_decades": 2.5}, {"celsius": 250, "log10_per_second": {"r²SCAN+rVV10": -8.1, "rev-vdW-DF2": -9.6, "RPBE": -16.5}, "spread_in_decades": 1.5}, {"celsius": 600, "log10_per_second": {"r²SCAN+rVV10": -3.2, "rev-vdW-DF2": -4.0, "RPBE": -8.2}, "spread_in_decades": 0.8}]}, {"of": "From the path's start over the saddle. The molecule can desorb instead, so this doesn't rank gases by how readily they react.", "rates": [{"celsius": 25, "log10_per_second": {"r²SCAN+rVV10": -12.9, "rev-vdW-DF2": -13.0, "RPBE": null}, "spread_in_decades": 0.1}, {"celsius": 250, "log10_per_second": {"r²SCAN+rVV10": -1.9, "rev-vdW-DF2": -2.0, "RPBE": null}, "spread_in_decades": 0.1}, {"celsius": 600, "log10_per_second": {"r²SCAN+rVV10": 4.0, "rev-vdW-DF2": null, "RPBE": null}}]}, {"of": "Backwards from the path's end over the saddle.", "rates": [{"celsius": 25, "log10_per_second": {"r²SCAN+rVV10": -13.9, "rev-vdW-DF2": -10.8, "RPBE": -11.1}, "spread_in_decades": 3.1}, {"celsius": 250, "log10_per_second": {"r²SCAN+rVV10": -2.6, "rev-vdW-DF2": -0.8, "RPBE": -1.0}, "spread_in_decades": 1.8}, {"celsius": 600, "log10_per_second": {"r²SCAN+rVV10": 3.5, "rev-vdW-DF2": 4.5, "RPBE": 4.4}, "spread_in_decades": 1.0}]}]}, "notes": ["In rev-vdW-DF2 the atoms' moments differ much from r²SCAN+rVV10's in the surface before the step, the path's start, the saddle and the path's end.", "In RPBE the atoms' moments differ much from r²SCAN+rVV10's in the surface before the step, the path's start, the saddle and the path's end."], "states": {"about": "All of these are r²SCAN+rVV10's, unless a key names another method. An atom's number is its place in the cell, and a bonded neighbour is any atom within about 1.3 times the sum of the covalent radii, which at a saddle can be a mere contact. Energies count from the surface before the step, with any arriving gas far away. An imaginary wavenumber is from DFT's curvature along a direction that the optimiser's model gave, so its size is a lower limit. Stiff vibrations are the harmonic ones above 1300 cm⁻¹, of the atoms around the reacting bonds alone. Atoms' moments are Hirshfeld's. Where a molecule has no bound empty level, its LUMO is a state of its box. A d band's centre is taken from 10 eV below the Fermi level to 5 eV above. The dipole is the whole cell's, and is positive where its positive end is on top.", "in_order": [{"state": "the surface before the step", "is": "a minimum", "bonded_neighbours_Å": {"Pd49": "9 Pd at 2.75 to 2.76", "Pd50": "9 Pd at 2.75 to 2.76"}, "bader_charges_e": {"Pd49": -0.04, "Pd50": -0.04}, "moments_muB": {"cell": 25.02, "Pd49": 0.33, "Pd50": 0.33}, "work_function_eV": 5.27, "d_band_centres_from_the_fermi_level_eV": {"Pd49": -1.94, "Pd50": -1.94}, "cell's_moment_by_method_muB": {"r²SCAN+rVV10": 25.0, "rev-vdW-DF2": 0.0, "RPBE": 0.0}, "dipole_e_Å": 0.0}, {"state": "the arriving gas", "is": "a molecule of CH₃F", "lengths_Å": {"F69–C65": 1.39}, "stiff_vibrations_per_cm": [1481, 1491, 1491, 3025, 3110, 3112], "bonded_neighbours_Å": {"C65": "H67 1.09, H68 1.09, H66 1.09, F69 1.39", "F69": "C65 1.39"}, "bader_charges_e": {"C65": 0.62, "F69": -0.67}, "homo_lumo_gap_eV": {"r²SCAN+rVV10": 8.36}}, {"state": "the path's start", "is": "a minimum", "energy_eV": -0.35, "lengths_Å": {"F69–C65": 1.4, "Pd49–F69": 3.83, "Pd50–C65": 3.39}, "stiff_vibrations_per_cm": [1456, 1463, 1470, 2986, 3067, 3117], "bonded_neighbours_Å": {"Pd49": "9 Pd at 2.75 to 2.76", "Pd50": "9 Pd at 2.74 to 2.76", "C65": "H66 1.09, H68 1.09, H67 1.09, F69 1.40", "F69": "C65 1.40"}, "bader_charges_e": {"Pd49": -0.04, "Pd50": -0.04, "C65": 0.56, "F69": -0.68, "sum over the atoms from the gas": -0.02}, "moments_muB": {"cell": 25.03, "Pd49": 0.33, "Pd50": 0.32, "C65": 0.0, "F69": 0.01}, "work_function_eV": 4.84, "dipole_e_Å": 0.25}, {"state": "the saddle", "is": "a saddle", "energy_eV": 1.25, "lengths_Å": {"F69–C65": 1.87, "Pd49–F69": 2.37, "Pd50–C65": 2.34}, "imaginary_wavenumber_per_cm": 630, "stiff_vibrations_per_cm": [1332, 1412, 2716, 3157, 3260], "bonded_neighbours_Å": {"Pd49": "9 Pd at 2.69 to 2.84", "Pd50": "C65 2.34, 9 Pd at 2.73 to 2.85", "C65": "H66 1.08, H68 1.08, H67 1.12, Pd50 2.34", "F69": "none"}, "bader_charges_e": {"Pd49": 0.09, "Pd50": 0.07, "C65": 0.08, "F69": -0.59, "sum over the atoms from the gas": -0.27}, "moments_muB": {"cell": 25.08, "Pd49": 0.4, "Pd50": 0.19, "C65": -0.04, "F69": 0.02}, "work_function_eV": 4.89, "dipole_e_Å": 0.22}, {"state": "the path's end", "is": "a minimum", "energy_eV": -0.32, "lengths_Å": {"F69–C65": 3.3, "Pd49–F69": 2.3, "Pd50–C65": 2.02}, "stiff_vibrations_per_cm": [1403, 1405, 3002, 3116, 3119], "bonded_neighbours_Å": {"Pd49": "F69 2.30, 9 Pd at 2.74 to 2.79", "Pd50": "C65 2.02, 9 Pd at 2.73 to 2.83", "C65": "H67 1.09, H66 1.09, H68 1.09, Pd50 2.02", "F69": "Pd53 2.22, Pd49 2.30, Pd54 2.30"}, "bader_charges_e": {"Pd49": 0.13, "Pd50": 0.08, "C65": -0.1, "F69": -0.65, "sum over the atoms from the gas": -0.66}, "moments_muB": {"cell": 25.16, "Pd49": 0.41, "Pd50": 0.12, "C65": -0.02, "F69": 0.09}, "work_function_eV": 5.34, "dipole_e_Å": -0.04, "other_bonds_since_the_reactants": "Pd53–F69 and Pd54–F69 formed"}]}, "structures": {"about": "Positions in Å of the reacting groups and the atoms that hold them, with the vacuum along +z. The minima and saddles are r²SCAN+rVV10's. The slab is periodic in its plane, so two bonded atoms may be printed a cell apart.", "the path's start": "Pd49 0.00 6.35 12.73; Pd50 -1.38 8.73 12.72; Pd53 2.76 6.35 12.73; Pd54 1.38 8.73 12.74; C65 -0.07 9.28 15.79; H66 -0.06 9.19 16.88; H67 -0.81 8.61 15.35; H68 -0.28 10.31 15.48; F69 1.19 8.91 15.31", "the saddle": "Pd49 0.02 6.29 12.72; Pd50 -1.40 8.75 12.83; Pd53 2.78 6.34 12.71; Pd54 1.44 8.75 12.72; C65 -1.23 8.68 15.15; H66 -1.48 7.79 15.72; H67 -2.11 9.14 14.66; H68 -0.59 9.40 15.65; F69 0.30 7.79 14.53", "the path's end": "Pd49 -0.02 6.34 12.75; Pd50 -1.40 8.75 12.84; Pd53 2.78 6.34 12.75; Pd54 1.38 8.76 12.75; C65 -1.38 8.74 14.87; H66 -1.34 7.70 15.18; H67 -2.30 9.23 15.21; H68 -0.49 9.28 15.18; F69 1.44 7.10 14.35"}, "notes_on_the_results": {"doubts": ["r²SCAN+rVV10 makes this slab magnetic, which is probably an artefact of the functional, and an adsorbate that quenches its moments pays for that."]}, "run_times": ["search for the step's paths with the learned potential PET-MAD and D3(BJ) (69 atoms): 1,690 s on 16 vCPUs (AMD EPYC).", "starts for a second search with the learned potential PET-MAD and D3(BJ) (69 atoms): 310 s on 8 vCPUs (AMD EPYC).", "searches for saddles and their ends with a learned potential, and not DFT (69 atoms): 50 s on one shared H100.", "single points on a second search's paths with the learned potential PET-MAD and D3(BJ) (69 atoms): 44 s on 4 vCPUs (AMD EPYC).", "r²SCAN+rVV10 relaxation, with the learned potential PET-MAD choosing the steps, 6 runs (64 to 69 atoms): 441 to 1,056 s each on 16 vCPUs (AMD EPYC, AMD EPYC 9755, Intel Xeon, Intel Xeon 6975P-C).", "r²SCAN+rVV10 single point, with a search for lower electronic states, 9 runs (64 to 69 atoms): 413 to 1,372 s each on 16 vCPUs (AMD EPYC, AMD EPYC 9755, Intel Xeon, Intel Xeon 6975P-C, Intel Xeon Platinum 8259CL).", "r²SCAN+rVV10 relaxation of a molecule in the DFT code, with the learned potential PET-MAD choosing the steps (5 atoms): 12 s on 8 vCPUs (AMD EPYC).", "r²SCAN+rVV10 single point of a molecule in the DFT code, with a search for lower electronic states (5 atoms): 22 s on 8 vCPUs (AMD EPYC).", "r²SCAN+rVV10 search for saddles and their ends in the DFT code, with the learned potential PET-MAD choosing the steps (69 atoms): 9,759 s on 16 vCPUs (AMD EPYC).", "rev-vdW-DF2 single point, with a search for lower electronic states, 2 runs (64 to 69 atoms): 493 to 668 s each on 16 vCPUs (Intel Xeon, Intel Xeon Platinum 8488C).", "RPBE single point, with a search for lower electronic states, 2 runs (64 to 69 atoms): 534 to 655 s each on 16 vCPUs (AMD EPYC, AMD EPYC 9755).", "rev-vdW-DF2 single point of a molecule in the DFT code, with a search for lower electronic states (5 atoms): 15 s on 8 vCPUs (AMD EPYC).", "RPBE single point of a molecule in the DFT code, with a search for lower electronic states (5 atoms): 9 s on 8 vCPUs (AMD EPYC).", "rev-vdW-DF2 single points on 3 structures in the DFT code, with a search for lower electronic states (69 atoms): 1,613 s on 16 vCPUs (Intel Xeon).", "RPBE single points on 3 structures in the DFT code, with a search for lower electronic states (69 atoms): 2,607 s on 16 vCPUs (Intel Xeon).", "r²SCAN+rVV10 force constants by finite differences in the DFT code, 4 runs (64 to 69 atoms): 1,601 to 4,695 s each on 16 vCPUs (AMD EPYC, Intel Xeon).", "r²SCAN+rVV10 force constants by finite differences in the DFT code (5 atoms): 70 s on 8 vCPUs (AMD EPYC)."]}